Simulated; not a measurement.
{"formula": "La2ZnGe2", "space_group": "C2/m", "property": "electric field gradients and quadrupole couplings", "method": {"name": "r²SCAN", "program": "dft", "known_error": "In our tests on 74 crystals, none a known magnet or with a U, 83 quadrupole couplings lay typically 10% from the measured ones, but small ones can be far off, and in four salts with nearly degenerate d orbitals Fe's Mössbauer splittings were mostly 1.6 to 3 times too large."}, "notes": ["The gradients are for atoms at rest. Vzz is the tensor's principal value of largest size. A coupling is the size of eQVzz/h, for the isotope's tabulated quadrupole moment Q (Stone, IAEA, INDC(NDS)-0833, 2021). A site's number counts its element's sites in the structure's order.", "The gradients are those of the magnetic state, whose order, uneven filling of the orbitals or slight distortion can give a site a gradient or an asymmetry that the structure's symmetry forbids. Where it makes a site's atoms differ, the largest is given. An NQR line leaves out the hyperfine field of that order, which would split it."], "caution": "Some of these results are doubtful; see the notes after them.", "values": {"sites": {"La1": {"Vzz_1e21_V_per_m2": 13.8, "asymmetry": 0.22, "Vzz_axis": "towards a neighbouring La", "isotope": "139La", "quadrupole_coupling_size_MHz": 68.9, "highest_NQR_line_MHz": 14.7}, "La2": {"Vzz_1e21_V_per_m2": -3.06, "asymmetry": 0.55, "Vzz_axis": "along b", "isotope": "139La", "quadrupole_coupling_size_MHz": 15.3, "highest_NQR_line_MHz": 3.17}, "Zn": {"Vzz_1e21_V_per_m2": 3.45, "asymmetry": 0.6, "isotope": "67Zn", "quadrupole_coupling_size_MHz": 10.2, "highest_NQR_line_MHz": 2.88}, "Ge1": {"Vzz_1e21_V_per_m2": 6.56, "asymmetry": 0.58, "isotope": "73Ge", "quadrupole_coupling_size_MHz": 31.1, "highest_NQR_line_MHz": 5.04}, "Ge2": {"Vzz_1e21_V_per_m2": -3.33, "asymmetry": 0.91, "isotope": "73Ge", "quadrupole_coupling_size_MHz": 15.8, "highest_NQR_line_MHz": 2.44}}}, "structure": {"cell": {"a": 11.382, "b": 4.298, "c": 10.927, "beta": 111.41}, "sites": [["La", "4i", 0.0888, 0, 0.4123], ["La", "4i", 0.3033, 0, 0.8538], ["Zn", "4i", 0.4255, 0, 0.1842], ["Ge", "4i", 0.0445, 0, 0.9117], ["Ge", "4i", 0.3419, 0, 0.3607]], "relaxed_in": "r²SCAN", "starting_structure": "a calculated one from the Alexandria database"}, "ground_state": {"method": "r²SCAN", "program": "dft", "energy_above_hull_meV_per_atom": 31, "magnetic_order": "ferromagnetic", "kind_of_order_is_decided_in_this_method": false}, "notes_on_the_results": {"notes": ["At Zn, Ge1 and Ge2, a coarser mesh of k-points may change the gradient by up to a quarter, or by 0.04 × 10²¹ V/m² where it is small.", "Where the asymmetry is near 1, Vzz's sign and axis say little.", "The remaining notes are on the crystal's structure and ground state.", "The magnetic order is undecided, since a rougher run with opposed spins, which are slight within the atomic spheres, ended near or below parallel spins and wasn't followed up. DFT often gives a metal weak moments that the real one lacks, so this one's may not be real."]}, "run_times": {"this_property": ["r²SCAN single point with electric field gradients, 2 runs (10 atoms, spin-polarised): 91 s (800 k-points) and 2.7 min (1,680 k-points) on 16 vCPUs (AMD EPYC)."]}}